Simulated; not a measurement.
{"formula": "Sc2(SO4)3", "space_group": "R-3c", "property": "vacancy", "of": {"defect": "O vacancy", "site": ["O", "36f", 0.0286, 0.2055, 0.1974], "charge": 0}, "method": {"name": "r²SCAN supercell, relaxed in a fixed cell", "program": "dft", "known_error": "In 25 pure metals the vacancy's energy was 0.3 eV from the measured one on average and up to 1.1 eV off, and O's in twelve oxides 0.8 eV and up to 1.9; no alloy or metallic compound was checked, and of magnetic compounds only two oxides, whose O vacancies were 0.3 and 0.9 eV too high."}, "notes": ["It is in a supercell of 136 atoms that repeats every 12.6 Å.", "In the compound the chemical potential of O is at most its element's, and wherever it is lower, the vacancy costs less by as much.", "Only the neutral defect was calculated, though in a crystal with a gap a charged one may cost less.", "An element's sites are numbered in the order in which the structure lists them.", "The remaining notes are on the crystal's structure and ground state.", "The gap in r²SCAN is typically 20 to 30% too narrow, by our tests."], "values": {"formation_energy_with_its_atom_put_in_its_element_eV": 3.12, "the_same_with_no_atom_moved_eV": 3.72, "element_as": "O₂ molecules", "change_of_net_moment_muB": 0.0}, "structure": {"cell": {"a": 8.791, "c": 22.628}, "sites": [["Sc", "12c", 0, 0, 0.1438], ["S", "18e", 0.2865, 0, 0.25], ["O", "36f", 0.0284, 0.206, 0.9084], ["O", "36f", 0.0286, 0.2055, 0.1974]], "relaxed_in": "r²SCAN", "starting_structure": "a measured one from the Crystallography Open Database"}, "ground_state": {"method": "r²SCAN", "program": "dft", "energy_above_hull_meV_per_atom": 0, "magnetic_order": "none"}, "notes_on_the_results": {"notes": ["Of the sites that DFT relaxed, the cheapest is O2.", "Relaxing moves the nearest atom, S, by 0.32 Å inwards. The distances that shorten by 0.4 Å or more, to under 3.6 Å, are 1 O–S from 3.98 to 3.49 Å, 1 O–S from 4.11 to 3.59 Å and 1 O–O from 4.13 to 3.57 Å.", "The crystal's gap in r²SCAN is 5.06 eV, and the vacancy leaves 2.0 electrons in it, about 0.7 eV above the valence band.", "A learned potential (PET-OMat) gave DFT its first guesses, and found no other low minimum by pushing the atoms around this vacancy. From the undistorted crystal, DFT reached the same energy. Also relaxed: O1, 0.08 eV higher (its largest move is O's 0.28 Å and its highest filled level lies about 0.6 eV above the valence band)."]}, "run_times": {"this_property": ["The learned potential PET-OMat, relaxations of a supercell with a vacancy (135 atoms, 2 defect positions): 11 min on 16 vCPUs (AMD EPYC).", "r²SCAN relaxation in a fixed cell, 4 runs (4 k-points): from 55 s (136 atoms, 6 steps) to 67 s (135 atoms, 8 steps) on 16 vCPUs (AMD EPYC), summing to 4.0 min.", "r²SCAN single point, 11 runs: from 23 s (135 atoms, 4 k-points) to 2.8 min (136 atoms, 3×3×3 k-mesh) on 16 vCPUs (AMD EPYC), summing to 14 min.", "r²SCAN single point (34 atoms, 16 k-points): 12 s on 4 vCPUs (AMD EPYC).", "Together these used 7.7 vCPU-hours.", "Its runs, timed or not, include those on the perfect crystal, but not any shared ones behind its element's energy."]}}